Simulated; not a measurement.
{"fragment": "P(CH3)3", "formula": "PC3H9", "face": "θ-CuAl₂(001)", "about": "Part of a network of reactions for the thermal atomic layer deposition of CuAl2 on itself. The slab was cut from the crystal at rev-vdW-DF2's lattice (a = 6.044, c = 4.870 Å), and is 7.1 Å thick, with its lowest 55% of atoms held and Al outermost. In rev-vdW-DF2 it had the lowest surface energy of 29 endings of 9 low-index faces that aren't polar, each in its smallest cell, at chemical potentials midway between those of the film's equilibria with its two neighbouring solids. In rev-vdW-DF2's tests of this slab with Cl, CO and an adatom, a finer k-mesh than the energies' moved an energy of adsorption by up to 0.07 eV (5.8%), a wider cell (where the site was the same) by 0.02 eV (1.8%), and more held layers by 0.10 eV (8.0%), where the percentages are of those energies' mean size. The film is taken to be this form of the crystal, though it may grow in another, or be amorphous.", "method": "Plane-wave PAW DFT. rev-vdW-DF2 made the structures and vibrations, from starts that learned potentials proposed, and r²SCAN+rVV10, optB88-vdW and RPBE are single points on those structures. optB88-vdW is close kin to rev-vdW-DF2, so their agreement shows little, and RPBE has no dispersion, so it binds large fragments too weakly. A star marks what is adsorbed. Each fragment is alone in its cell on a clean face, where a film that grows is crowded and rough. Energies are electronic, with no zero-point energy unless they say so. The slab is Al64Cu24, with its lowest 48 atoms held, in a cell of 1.46 nm² by 25 Å, with a dipole correction. Its k-mesh is 3×3 for structures and 3×3 for energies, which are extrapolated from a Gaussian smearing of 0.2 eV. Each energy had a search for lower electronic states. rev-vdW-DF2's also tested for a magnet, and the other methods have spin only where it found one. Free molecules and solids were relaxed in rev-vdW-DF2 too, in cells and meshes of their own, and each method has one cutoff for them and the slab. Atoms count as bonded within 1.22 times the sum of their covalent radii plus 0.1 Å, and hollows of different stacking aren't told apart. Wavenumbers are with the slab held still, so by the reduced mass the stretch of a bond to one of its atoms is too low, by up to about half where that atom is much the lighter.", "search": "The learned potential PET-MAD relaxed 112 starts, which were made by docking it at random sites. It then tried 64 changes to the lowest. Another learned potential relaxed 144 more starts. DFT relaxed 4 of the proposed structures.", "known_errors": ["Against 9 binding energies of H, O and small molecules on Ru, Rh and Ir, derived from measurements, the mean absolute error was 0.33 eV (29% of the mean size) in rev-vdW-DF2, 0.49 (43%) in r²SCAN+rVV10, 0.33 (29%) in optB88-vdW and 0.29 (25%) in RPBE. In rev-vdW-DF2, all of them were too strong. RPBE's error is mostly that of NH₃ and two alkanes, which it binds too weakly or not at all. In rev-vdW-DF2, 7 differences between them of over 0.2 eV (0.61 on average) were 25% off, and 100% had the right sign. So rev-vdW-DF2 missed our pass mark (0.2 eV and 25%, with differences under 50% off and 85% right in sign). Trends between faces are barely tested. No measured case had a halogen, a precursor or a large ligand, or was on Mo or a compound.", "A random 75 early fragments were searched again, about three times as hard and from another seed. In rev-vdW-DF2 that found a state over 0.1 eV lower (3% of a mean formation energy) in 6 of them, by at most 0.8 eV. The larger ones among them had had about 50 to 65 starts on PET-MAD, where later ones have 112."], "adsorption_energy_eV": {"reaction": "P(CH3)3(g) → P(CH3)3*", "rev-vdW-DF2": -1.19, "r²SCAN+rVV10": -1.32, "optB88-vdW": -1.22, "RPBE": -0.5, "range": "0.82 eV, 78% of their mean size (0.13 eV without RPBE)", "signs": "agree"}, "formation_energy_eV": {"reaction": "3 CH4(g) + PH3(g) → P(CH3)3* + 3 H2(g)", "rev-vdW-DF2": 0.16, "r²SCAN+rVV10": 0.18, "optB88-vdW": 0.12, "RPBE": 1.23, "range": "1.11 eV, 263% of their mean size (0.06 eV without RPBE)", "signs": "agree"}, "desorption": {"about": "Whole, by detailed balance with an ideal gas, assuming that every collision sticks with no barrier, on 15 sites a nm². It may react sooner. The adsorbate's atoms vibrate harmonically on a rigid slab, with imaginary modes and those under 50 cm⁻¹ raised to that, which understates the entropy of what is loosely bound.", "°C": [200, 300, 400], "rev-vdW-DF2_zero_point_change_on_adsorbing_eV": 0.04, "free_energy_of_adsorption_at_10_Pa_eV": {"rev-vdW-DF2": [0.04, 0.28, 0.52], "r²SCAN+rVV10": [-0.09, 0.15, 0.39], "optB88-vdW": [0.0, 0.24, 0.48], "RPBE": [0.73, 0.97, 1.21]}, "log10_rate_constant_per_s": {"rev-vdW-DF2": [4.4, 6.4, 7.7], "r²SCAN+rVV10": [3.0, 5.2, 6.8], "optB88-vdW": [4.0, 6.0, 7.5], "RPBE": [11.8, 12.5, 12.9], "range": [8.8, 7.3, 6.1], "range_without_RPBE": [1.4, 1.2, 0.9]}}, "in_rev-vdW-DF2": {"bonded": "P to 1 Al", "bonds_to_the_slab_Å": {"P5–Al(s)": [2.48]}, "own_bonds_Å": {"C1–P5": 1.83, "P5–C6": 1.83, "P5–C10": 1.83}, "bader_charge_e": -0.1, "bader_charges_e": {"C1": -0.54, "P5": 1.25, "C6": -0.54, "C10": -0.54}, "work_function_eV": {"clean": 4.06, "with_it": 3.23}, "largest_move_of_a_slab_atom_Å": 0.28, "wavenumbers_cm-1": "15 39 48 129 131 147 179 198 212 235 245 305 639 710 714 770 817 819 928 931 935 1262 1264 1285 1389 1396 1397 1405 1405 1417 2931 2935 2936 3017 3018 3021 3022 3023 3027", "structure_Å": "C1 0.00 0.00 3.53; H2 1.02 0.29 3.23; H3 -0.16 -1.05 3.24; H4 -0.11 0.11 4.62; P5 -1.21 1.06 2.65; C6 -2.81 0.54 3.37; H7 -3.05 -0.48 3.04; H8 -2.76 0.57 4.47; H9 -3.60 1.21 3.02; C10 -0.90 2.71 3.37; H11 -0.89 2.66 4.47; H12 -1.69 3.41 3.04; H13 0.07 3.09 3.01; Al(s) -0.94 0.78 0.20"}, "run_times": ["a search for a fragment's poses with the learned potential PET-MAD (101 atoms): 601 s on 16 vCPUs (AMD EPYC).", "relaxations with a learned potential, and not DFT (101 atoms): 23 s on one shared H100.", "rev-vdW-DF2 relaxation of a slab, 5 runs (88 to 101 atoms): 45 to 677 s each on 16 vCPUs (AMD EPYC).", "rev-vdW-DF2 single point on a slab, with a search for lower electronic states, 3 runs (88 to 101 atoms): 29 to 400 s each on 16 vCPUs (AMD EPYC).", "r²SCAN+rVV10 single point on a slab, with a search for lower electronic states, 2 runs (88 to 101 atoms): 112 to 181 s each on 16 vCPUs (AMD EPYC).", "optB88-vdW single point on a slab, with a search for lower electronic states, 2 runs (88 to 101 atoms): 32 to 46 s each on 16 vCPUs (AMD EPYC).", "RPBE single point on a slab, with a search for lower electronic states, 2 runs (88 to 101 atoms): 34 to 54 s each on 16 vCPUs (AMD EPYC).", "rev-vdW-DF2 force constants of an adsorbate by finite differences in the DFT code, 3 runs (101 atoms): 774 to 948 s each on 16 vCPUs (AMD EPYC)."]}